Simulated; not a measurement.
{"formula": "Ac5Nb2O12", "space_group": "C2/m", "property": "refractive index and optical absorption", "method": {"name": "r²SCAN by independent particles, moved to HSE06's gap, without excitons, local fields, phonons or spin–orbit coupling", "program": "dft", "known_error": "We have no test on magnets, and in our tests on 54 other crystals with direct gaps over 1.2 eV, it missed the refractive index measured below the gap by 3% on average."}, "notes": ["In a magnet one shift for all transitions is crude, and those within an ion's own shell, which colour many such crystals, are missing.", "Spin–orbit coupling, which is left out, may change the gap and this spectrum.", "The onsets share the error of HSE06's gap. We have no test on such magnets, and in our tests on 44 magnetic insulators of 3d metals HSE06 missed the measured gap by 0.7 eV on average.", "The remaining notes are on the crystal's structure and ground state.", "r²SCAN can choose the wrong magnetic order, or give one to a crystal that really has none."], "caution": "The crystal's structure or ground state is in some doubt; see the notes after the results.", "structure": {"cell": {"a": 13.327, "b": 6.254, "c": 8.128, "beta": 107.38}, "sites": [["Ac", "2a", 0, 0, 0], ["Ac", "4i", 0.3087, 0, 0.6666], ["Ac", "4i", 0.3116, 0, 0.1431], ["Nb", "4h", 0, 0.231, 0.5], ["O", "4i", 0.0017, 0, 0.6795], ["O", "4i", 0.4985, 0, 0.6629], ["O", "8j", 0.1535, 0.259, 0.5748], ["O", "8j", 0.1565, 0.2497, 0.0807]], "relaxed_in": "r²SCAN", "starting_structure": "a calculated one from the Alexandria database"}, "values": {"refractive_index_at_long_wavelengths": 2.08, "electronic_permittivity": 4.33, "refractive_index_at_589_nm": 2.15, "refractive_index_at_589_nm_by_polarisation": {"along c": 1.88, "perpendicular to the bc plane": 2.13, "along b": 2.42}, "birefringence_at_long_wavelengths": 0.181, "birefringence_at_589_nm": 0.534, "abbe_number": null, "onset_of_direct_absorption_at_1_per_μm_eV": 1.89, "onset_above_band_gap_eV": 0.11, "onset_of_direct_absorption_at_10_per_μm_eV": 2.77, "direct_absorption_at_589_nm_per_μm": 0, "efficiency_of_an_ideal_solar_cell_0.5_μm_thick_by_direct_absorption_percent": 8.1}, "ground_state": {"method": "r²SCAN", "program": "dft", "energy_above_hull_meV_per_atom": 8, "magnetic_order": "antiferromagnetic"}, "notes_on_the_results": {"notes": ["Every transition is moved up by 0.81 eV, which makes the least direct gap 1.89 eV, as in HSE06. The band gap in HSE06 is 1.78 eV, and without phonons nothing is absorbed between the two.", "The transition across r²SCAN's least direct gap is weak: its Kane energy 2|p|²/m is 0.02 eV, as a mean over polarisations. No transition at that point up to 3.0 eV higher has a mean Kane energy of 1 eV.", "Some polarisation reaches 1 per μm at 1.89 eV, and each has done so by 2.56 eV. But they don't all reach it at once until 4.58 eV.", "Up to 9 eV, the mean ε₂, smoothed by 0.1 eV, has peaks of 4.0 at 2.8 eV and 3.2 at 6.3 eV.", "The mean index rises by 0.0321 from 656 to 486 nm, for an Abbe number of 36.0, which doesn't count, since the crystal absorbs at or near those wavelengths.", "Sunlight (AM1.5G) offers 20.2 mA/cm² above the band gap of 1.78 eV, of which a film 500 nm thick on a mirror, with no reflection at its front, absorbs 6.1 by direct transitions. With only the radiative loss of a perfect absorber with that gap, a film's efficiency would be 8.1%.", "The remaining notes are on the crystal's structure and ground state.", "Where a spin is spread over several atoms, as here, the gap in r²SCAN was typically about half of HSE06's in our tests."]}, "run_times": {"this_property": ["HSE06 single point with band energies (38 atoms, 9 k-points, bands at 3 k-points, spin-polarised): 89 s on 32 vCPUs (Intel Xeon).", "r²SCAN single point with independent-particle optics, 2 runs (38 atoms, 72 k-points, spin-polarised): 4.2 min (1 k-point for the optics, 191 empty bands) and 2.6 h (270 empty bands, k·p interpolation between the k-points) on 16 vCPUs (Intel Xeon).", "Together these used 43 vCPU-hours."]}}